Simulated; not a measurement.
{"formula": "Ba7Ca2Mn3Cr2O20", "space_group": "C2/m", "property": "band gap", "method": {"name": "HSE06, without phonons or spin–orbit coupling", "program": "dft", "known_error": "In our tests on 44 magnetic insulators of 3d metals, HSE06 missed the measured gap, mostly an edge of absorption, by 0.7 eV on average, and was usually too wide."}, "notes": ["Whether the gap is direct is judged in the zone of the magnetic cell, which is twice as large as the crystal's primitive cell and folds its bands.", "The remaining notes are on the crystal's structure and ground state.", "r²SCAN+U can choose the wrong magnetic order, or give one to a crystal that really has none.", "With a U, an order of the d orbitals can distort a crystal far more than it really does."], "structure": {"cell": {"a": 10.091, "b": 5.83, "c": 17.488, "beta": 101.14}, "sites": [["Ba", "2a", 0, 0, 0], ["Ba", "4i", 0.1456, 0, 0.437], ["Ba", "4i", 0.2271, 0, 0.6801], ["Ba", "4i", 0.388, 0, 0.1652], ["Ca", "4i", 0.0739, 0, 0.2235], ["Mn", "2d", 0, 0.5, 0.5], ["Mn", "4i", 0.4508, 0, 0.3529], ["Cr", "4i", 0.303, 0, 0.909], ["O", "4i", 0.1317, 0, 0.8743], ["O", "4i", 0.278, 0, 0.293], ["O", "4i", 0.3289, 0, 0.0059], ["O", "4i", 0.3769, 0, 0.5698], ["O", "8j", 0.0072, 0.2708, 0.293], ["O", "8j", 0.0966, 0.2804, 0.5698], ["O", "8j", 0.1289, 0.2649, 0.1271]], "relaxed_in": "r²SCAN+U (U = 1.7 eV on Mn and 1 eV on Cr)", "starting_structure": "a calculated one from the Materials Project"}, "values": {"band_gap_eV": 2.23, "gap_type": "direct", "least_direct_gap_eV": 2.23, "sizes_of_the_largest_moments_within_atomic_spheres_μB": {"Mn": 2.59, "Cr": 0.76}}, "ground_state": {"method": "r²SCAN+U", "program": "dft", "energy_above_hull_meV_per_atom": 0, "band_gap_eV": 0.63, "magnetic_order": "antiferromagnetic"}, "notes_on_the_results": {"notes": ["The remaining notes are on the crystal's structure and ground state.", "The crystal's relaxation began in space group R-3m with 34 atoms in the primitive cell, and didn't keep that symmetry."]}, "run_times": {"this_property": ["HSE06 single point with band energies (68 atoms, 6 k-points, bands at 1 k-point, spin-polarised): 97 s on 32 vCPUs (AMD EPYC)."]}}